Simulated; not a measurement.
{"formula": "Sr7Zr(BO3)6", "space_group": "R-3", "property": "band gap", "method": {"name": "HSE06, without phonons or spin–orbit coupling, but for the values that name the coupling", "program": "dft"}, "notes": ["HSE06's band edges were sought on its k-mesh, at points where the ground state's bands lie at or near their edges, and where its own levels pointed to a narrower gap. So a place that symmetry doesn't fix is usually taken from those bands, and is only rough.", "Coordinates of k are in the reciprocal axes of the conventional cell."], "structure": {"cell": {"a": 12.511, "c": 9.448}, "sites": [["Sr", "3a", 0, 0, 0], ["Sr", "18f", 0.0415, 0.4618, 0.3177], ["Zr", "3b", 0, 0, 0.5], ["B", "18f", 0.055, 0.1997, 0.2426], ["O", "18f", 0.0093, 0.7441, 0.7973], ["O", "18f", 0.0423, 0.1575, 0.3837], ["O", "18f", 0.0501, 0.8678, 0.1564]], "relaxed_in": "r²SCAN", "starting_structure": "a calculated one from the Materials Cloud three-dimensional crystals database, as copied in the data set Massive Atomic Diversity"}, "values": {"band_gap_eV": 5.86, "gap_type": "indirect, but nearly direct", "valence_top_at": "near k = (0.04, 0.54, 0.18)", "conduction_bottom_at": "Γ", "least_direct_gap_eV": 5.89, "least_direct_gap_at": "Γ", "band_gap_with_spin_orbit_eV": 5.86}, "ground_state": {"method": "r²SCAN", "program": "dft", "energy_above_hull_meV_per_atom": 0, "band_gap_eV": 4.68, "magnetic_order": "none"}, "notes_on_the_results": {"notes": ["Spin–orbit coupling doesn't change the gap in r²SCAN on this structure, and so is taken not to change HSE06's."], "on_the_method": {"known_error": "In our tests on crystals other than halides to which it gave 4 to 6 eV, HSE06 missed 14 measured band gaps by 0.4 eV on average, nearly always too narrow, and 28 edges of absorption by as much, either way."}}, "run_times": {"this_property": ["HSE06 single point with band energies (32 atoms, 3×3×3 k-mesh, bands at 1 k-point): 27 s on 16 vCPUs (AMD EPYC).", "r²SCAN+SOC single point with band energies (32 atoms, 3×3×3 k-mesh, with a search for the band edges over many further k-points): 18 s on 16 vCPUs (AMD EPYC).", "Together these used 12 vCPU-minutes.", "Of these, the runs added for a study of the band edges with spin–orbit coupling (methods run: r²SCAN+SOC) used 4.8 vCPU-minutes.", "A calculation may also rest on runs that weren't added for it."]}}